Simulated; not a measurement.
{"subject": "A step of wet etching: the Si–Si bond of SiH₂(SiH₃)–SiH₃, attacked in water by HOCl, as an oxidant, with 3 further water molecules", "context": "The cluster is a free molecule that stands for one site of silicon, with no lattice to hold it. The etchant is met in hypochlorite baths. Clusters and etchants are crossed systematically, so this needn't be a workable etch, and one step's rate isn't a film's etch rate.", "cluster_smiles": "[SiH3][SiH2:1][SiH3:2]", "etchant_smiles": "[OH:3][Cl:4]", "numbered_atoms": "1 is the centre, 2 leaves it, and 3 or an atom like it attacks, and parts from 4. Protons on N, O, S and halogens are free to move, so the names are of the starting forms.", "total_charge": 0, "method": {"search": "A learned potential (OrbMol-v2), with a correction for the solvent that we fitted to DFT, searched at random for the complexes, intermediates and saddles, with protons passing directly or by way of the other molecules. It kept only paths on which the named etchant breaks the named bond, though a water may bind the centre too, and which leave the cluster's other bonds whole. So an attack by another of the molecules, on another bond or on a capping group may be faster. Most of that search ran on a quicker network that we taught to copy the potential, which then refined the lowest. All structures are closed shells, so no path by way of radicals, or of the solid's own electrons and holes, was searched.", "structures_and_vibrations": "B3LYP-D4 in PySCF, in a C-PCM continuum of water with SMD's radii (but at least 2 Å for metals), then converged the lowest candidates, followed each saddle downhill to both its ends by relaxations in short steps, and gave the vibrations, by differences of its forces. Its basis is def2-SVP on H to F, and def2-TZVP on heavier atoms without the main groups' f functions, with diffuse functions on N, chalcogens and halogens. Every structure, vibration and energy here is from DFT or beyond. ", "energies": "Final energies are single points by PySCF, in the def2-TZVPD basis with density fitting, in SMD's continuum of water at 25 °C, with SMD18's radii for Br and I and at least 2 Å for each metal. Elements past Kr have def2's scalar-relativistic core potentials, and there is no other relativity, no spin–orbit coupling and no counterpoise correction. The second continuum is C-PCM, with 1.2 times the van der Waals radii (1.32 Å for H, and at least 2.4 Å for metals) and no surface tensions. The values in a vacuum are on the same structures. There most ions with two or more negative charges don't bind their last electrons, which only the basis holds in. CCSD(T) is a composite estimate of its basis limit in a vacuum, with ωB97M-V's solvation energy added: Hartree–Fock in quadruple zeta, MP2's correlation extrapolated from triple and quadruple zeta (both by PySCF), and Psi4's DLPNO-CCSD(T) less its local MP2 in triple zeta, with its normal cut-offs, but for a tight one on pairs and looser ones on triples. The bases are jun-cc-pV(n+d)Z for H, B to F and Al to Cl, cc-pwCVnZ for the d block, and aug-cc-pwCVnZ less its highest diffuse shell for the heavier p block, with core potentials from Cu on. The d block's outer cores and the heavier p block's d shells are correlated, and other cores are frozen. On 14 small reactions of ours, the local approximation was 0.014 eV (0.6% of their mean size) from canonical CCSD(T) on average, and at most 0.04 eV (3%), and bound every complex a little too weakly.", "charges_and_bond_orders": "Charges, Wiberg's bond orders (both in intrinsic atomic orbitals) and frontier levels are ωB97M-V's in SMD. Atoms are numbered by their lines in that point's own structure, and angles are in degrees.", "free_energies": "A free energy adds to each method's energy the zero-point and thermal terms of a rigid rotor and harmonic oscillator, with Grimme's free-rotor entropy for soft modes, at 1 mol/L. Each state is the lowest arrangement that was found for it, with no symmetry number or entropy of conformers, so values are for one bond. Changes of conformer and of hydrogen bonds, the moves of protons away from an intermediate's centre or within the reactants' and products' complexes, and a metal's uptake of water are all taken to be fast.", "barriers_and_rates": "The barrier is the largest rise in free energy along the path, from the separate reactants, their complex, or any intermediate that is reached before that rise's top. B3LYP-D4, with estimated thermal terms, judges which minima off the path are so reached. But where such a minimum seemed deep enough to raise the barrier, and its way in lay within about 30 kJ/mol of that top, ωB97M-V at 25 °C settles it for all methods. Every method's barrier is along the path that is lowest by ωB97M-V, which needn't be its own lowest. Rates are Eyring's, with no tunnelling or recrossing. The continuum is that of pure water at 25 °C at every temperature, which is a rough stand-in for a hot or concentrated bath, and its own entropy is counted in the energy. Bringing molecules together costs a gas's entropy here, so a barrier from the separate reactants probably grows too fast with temperature, by roughly 15 kJ/mol in 100 K, and these rates give no reliable activation energy."}, "known_errors": "These calculations missed their check against measurements, in every method. On 31 measured rates of molecules in water, ωB97M-V's barriers are 13 kJ/mol (17%) off on average, which is over a hundredfold in rate. It orders 49 of 53 clearly different pairs of molecules' rates rightly, but its differences are about as far off as the measured ones are large. Against 19 etch rates of Si, Ge and their compounds, each taken as one site's barrier, it's 27 kJ/mol (30%) off, and orders only 16 of 21 clear pairs rightly, so it doesn't predict selectivities. Its 22 activation energies are 30 kJ/mol (51%) too low on average. No molecule tested an oxidation, fluoride's attack on Si, or any bond of Si or Ge but Si–O, and nothing tested HfO₂, ZrO₂, a low-k film or any III–V compound but AlN. For Si–Si and Si–H bonds, ωB97M-V's barriers are 4 kJ/mol (5%) off on average against five etch rates of silicon, in baths with no oxidant. The products' complex is the lowest oxidised form that was found, which may lie further steps beyond the last saddle. The search sought only the transfer of the oxidant's O, and not of its Cl, which may be much faster. In our own tests, three new searches in place of the one, with an earlier and less thorough way of following them up, moved 102 barriers by 4 kJ/mol (6%) on average, 13 of them by over 10, and by at most 26. Converging and vibrating the structures again in a triple-zeta basis on every atom moved 21 smaller cases' barriers by 1.2 kJ/mol (1.4%) on average, and by at most 4. The forces leave out the grid's response. Adding it, on a finer grid, moved 34 structures' free energies by 0.3 kJ/mol on average (0.4% of a typical barrier), and by at most 3.", "separate_reactants": {"about": "The zero of every level is the cluster alone at 1 mol/L, and the etchant together with its waters at 1 mol/L, each in the continuum.", "cluster": {"centre": "Si2", "centre's_charge": 0.2, "centre's_neighbours": [{"atoms": "Si2–Si3", "group": "SiH₃, which leaves", "length_ang": 2.348, "bond_order": 1.01, "charge": 0.4}, {"atoms": "Si2–Si1", "group": "SiH₃", "length_ang": 2.347, "bond_order": 1.01, "charge": 0.4, "angle_from_the_leaving_atom": 111}, {"atoms": "Si2–H7", "group": "H", "length_ang": 1.489, "bond_order": 0.96, "charge": -0.11, "angle_from_the_leaving_atom": 110}, {"atoms": "Si2–H8", "group": "H", "length_ang": 1.489, "bond_order": 0.96, "charge": -0.11, "angle_from_the_leaving_atom": 110}], "highest_filled_eV": -9.796, "lowest_empty_eV": 1.121}, "etchant_with_its_waters": {"molecules": "HOCl + 3 H₂O", "highest_filled_eV": -10.397}}, "mechanism": "oxidation in one step", "lowest_path_found": [{"point": "the reactants' complex", "molecules": "Si₃H₈ + HOCl + 3 H₂O", "free_energy_at_25_C_kJ_per_mol": {"ωB97M-V": 29.3, "PBE0-D3(BJ)": 29.4, "r²SCAN-D4": 29.4, "LC-ωPBE-D3(BJ)": 28.7, "CCSD(T)": 32.1, "ωB97M-V in C-PCM": 34.7}, "energy_without_thermal_terms_by_ωB97M-V_kJ_per_mol": -20.3, "centre": "Si2", "centre's_charge": 0.19, "centre's_neighbours": [{"atoms": "Si2–Si3", "group": "SiH₃, which leaves", "length_ang": 2.348, "bond_order": 1.01, "charge": 0.4}, {"atoms": "Si2–Si1", "group": "SiH₃", "length_ang": 2.347, "bond_order": 1.01, "charge": 0.4, "angle_from_the_leaving_atom": 110}, {"atoms": "Si2–H12", "group": "H", "length_ang": 1.49, "bond_order": 0.96, "charge": -0.11, "angle_from_the_leaving_atom": 109}, {"atoms": "Si2–H13", "group": "H", "length_ang": 1.485, "bond_order": 0.96, "charge": -0.11, "angle_from_the_leaving_atom": 111}]}, {"point": "saddle 1", "what": "Between the two ends of its descents, Si2–O4 forms, Si3–O4 forms, Si2–Si3 breaks, O4–Cl5 breaks, H19 moves from O8 to O6 and H22 moves from O4 to O8.", "unstable_mode_per_cm": "372i", "that_mode_mostly_changes": ["O4–Cl5", "Si2–O4", "Si3–O4"], "free_energy_at_25_C_kJ_per_mol": {"ωB97M-V": 113.8, "PBE0-D3(BJ)": 96.9, "r²SCAN-D4": 70.7, "LC-ωPBE-D3(BJ)": 131.5, "CCSD(T)": 118.2, "ωB97M-V in C-PCM": 124.2}, "energy_without_thermal_terms_by_ωB97M-V_kJ_per_mol": 56.7, "centre": "Si2", "centre's_charge": 0.15, "centre's_neighbours": [{"atoms": "Si2–Si3", "group": "SiH₃(O), which leaves", "length_ang": 2.429, "bond_order": 0.79, "charge": 0.6}, {"atoms": "Si2–Si1", "group": "SiH₃", "length_ang": 2.348, "bond_order": 1.0, "charge": 0.39, "angle_from_the_leaving_atom": 104}, {"atoms": "Si2–O4", "group": "O(Cl)(Si)", "length_ang": 2.713, "bond_order": 0.11, "charge": -0.68, "hydrogen_bonds_accepted": 2, "angle_from_the_leaving_atom": 41}, {"atoms": "Si2–H12", "group": "H", "length_ang": 1.493, "bond_order": 0.95, "charge": -0.12, "angle_from_the_leaving_atom": 105}, {"atoms": "Si2–H13", "group": "H", "length_ang": 1.489, "bond_order": 0.94, "charge": -0.14, "angle_from_the_leaving_atom": 124}], "other_changing_bonds": [{"atoms": "Si3–O4", "length_ang": 1.84, "bond_order": 0.4}, {"atoms": "O4–Cl5", "length_ang": 1.867, "bond_order": 0.83}, {"atoms": "O6–H19", "length_ang": 1.055, "bond_order": 0.6}, {"atoms": "O8–H19", "length_ang": 1.462, "bond_order": 0.23}]}, {"point": "the products' complex", "molecules": "Si₃H₈O + Cl⁻ + H₃O⁺ + 2 H₂O", "free_energy_at_25_C_kJ_per_mol": {"ωB97M-V": -394.2, "PBE0-D3(BJ)": -378.6, "r²SCAN-D4": -390.1, "LC-ωPBE-D3(BJ)": -387.2, "CCSD(T)": -390.2, "ωB97M-V in C-PCM": -392.4}, "energy_without_thermal_terms_by_ωB97M-V_kJ_per_mol": -453.5, "centre": "Si2", "centre's_charge": 0.83, "centre's_neighbours": [{"atoms": "Si2–Si3", "group": "SiH₃(O), which leaves", "length_ang": 3.099, "bond_order": 0, "charge": 1.02}, {"atoms": "Si2–Si1", "group": "SiH₃", "length_ang": 2.348, "bond_order": 0.97, "charge": 0.37}, {"atoms": "Si2–O4", "group": "O(Si)", "length_ang": 1.681, "bond_order": 0.69, "charge": -0.99, "hydrogen_bonds_accepted": 1}, {"atoms": "Si2–H12", "group": "H", "length_ang": 1.481, "bond_order": 0.93, "charge": -0.14}, {"atoms": "Si2–H13", "group": "H", "length_ang": 1.485, "bond_order": 0.92, "charge": -0.15}]}], "barrier": {"at_25_C_kJ_per_mol": {"ωB97M-V": 113.8, "PBE0-D3(BJ)": 96.9, "r²SCAN-D4": 70.7, "LC-ωPBE-D3(BJ)": 131.5, "CCSD(T)": 118.2, "ωB97M-V in C-PCM": 124.2}, "range_over_the_methods_kJ_per_mol": 60.8, "that_range_as_percent_of_ωB97M-V's_barrier": 53, "by_ωB97M-V_it_runs": "from the separate reactants to saddle 1", "its_parts_by_ωB97M-V_kJ_per_mol": {"energy_in_a_vacuum": 115.1, "the_continuum": -58.4, "zero_point_energy": 4.1, "thermal_enthalpy": -2.1, "minus_T_times_entropy": 55.0}, "the_same_rise_by_the_structures'_B3LYP-D4_kJ_per_mol": 99.8}, "rates": [{"celsius": 25, "barrier_by_ωB97M-V_kJ_per_mol": 113.8, "log10_of_the_rate_per_second_with_1_mol_per_L_of_etchant": {"ωB97M-V": -7.1, "PBE0-D3(BJ)": -4.2, "r²SCAN-D4": 0.4, "LC-ωPBE-D3(BJ)": -10.2, "CCSD(T)": -7.9, "ωB97M-V in C-PCM": -9.0}, "log10_of_the_dilute_rate_constant_from_the_separate_reactants_by_ωB97M-V_L_per_mol_s": -7.1}, {"celsius": 80, "barrier_by_ωB97M-V_kJ_per_mol": 124.3, "log10_of_the_rate_per_second_with_1_mol_per_L_of_etchant": {"ωB97M-V": -5.5, "PBE0-D3(BJ)": -3.0, "r²SCAN-D4": 0.8, "LC-ωPBE-D3(BJ)": -8.1, "CCSD(T)": -6.2, "ωB97M-V in C-PCM": -7.1}}], "net_reaction": {"about": "That bond's reaction with the neutral reagent, between separate molecules in the continuum with no explicit water, each at 1 mol/L but for water, which is pure. The path's own products may differ from these, as by taking up water. Against eight measured equilibria, ωB97M-V's net reactions are 28 kJ/mol (109%) too favourable for the four in which HF replaces a borate's OH, and 6 (47%) off on average for the rest.", "smiles": "OCl + [SiH3][SiH2][SiH3] >> Cl + [SiH3]O[SiH2][SiH3]", "free_energy_at_25_C_kJ_per_mol": {"ωB97M-V": -405.2, "PBE0-D3(BJ)": -379.7, "r²SCAN-D4": -394.8, "LC-ωPBE-D3(BJ)": -398.3, "CCSD(T)": -408.0, "ωB97M-V in C-PCM": -410.0}, "energy_without_thermal_terms_by_ωB97M-V_kJ_per_mol": -410.5}, "starts_in_the_search": 7813, "series": ["Si–SiH₃, with H or SiH₃ on the centre, in which what changes is the number of SiH₃ groups on the centre", "Si(SiH₃)–SiH₃, with H or OH on the centre, in which what changes is the number of OH groups on the centre", "Si(SiH₃)–SiH₃, with H or F on the centre, in which what changes is the number of F groups on the centre", "MH₂ with two M′H₃ groups, one of which leaves, in which what changes is the elements M and M′", "SiH₂(SiH₃)–SiH₃ with each etchant"], "structures_ang": {"the separate cluster": ["Si 0.111 -1.782 0.814", "Si -0.860 0.305 0.353", "Si 0.521 1.559 -1.073", "H 0.327 -2.533 -0.451", "H 1.427 -1.596 1.481", "H -0.759 -2.597 1.703", "H -2.189 0.105 -0.289", "H -1.071 1.049 1.626", "H -0.070 2.893 -1.359", "H 0.709 0.839 -2.360", "H 1.854 1.757 -0.445"], "the reactants' complex": ["Si -1.823 1.112 1.907", "Si -0.962 1.657 -0.207", "Si -2.059 0.430 -1.882", "O 1.036 -1.019 -1.759", "Cl 1.223 -2.281 -2.887", "O 0.210 -2.099 0.425", "O 3.206 0.093 -0.328", "O 1.764 -0.497 1.956", "H -1.068 1.789 2.994", "H -1.753 -0.357 2.128", "H -3.249 1.527 1.996", "H -1.177 3.110 -0.457", "H 0.500 1.402 -0.237", "H -1.418 0.616 -3.210", "H -3.468 0.902 -1.980", "H -2.084 -1.018 -1.556", "H 0.659 -1.473 -0.920", "H 0.709 -1.553 1.089", "H -0.729 -1.937 0.602", "H 2.538 -0.251 -0.959", "H 3.249 1.044 -0.509", "H 2.339 -0.963 2.583", "H 2.356 -0.233 1.209"], "saddle 1": ["Si -1.078 -1.679 2.463", "Si -0.831 0.372 1.348", "Si -2.255 0.163 -0.609", "O -0.571 0.228 -1.348", "Cl -0.423 0.043 -3.201", "O 3.068 0.605 -0.703", "O 1.538 -1.377 -0.686", "O 1.260 2.262 -1.233", "H -0.397 -2.762 1.703", "H -2.515 -2.041 2.588", "H -0.494 -1.650 3.833", "H -1.471 1.440 2.172", "H 0.623 0.688 1.297", "H -2.584 -1.170 -1.197", "H -2.776 1.307 -1.416", "H -3.385 0.166 0.447", "H 0.698 -0.918 -0.947", "H 3.437 0.746 0.188", "H 2.367 1.371 -0.889", "H 2.497 -0.282 -0.683", "H 1.715 -2.034 -1.378", "H 0.492 1.633 -1.234", "H 1.084 2.892 -0.517"], "the products' complex": ["Si -0.627 2.784 -0.994", "Si -0.038 1.588 0.938", "Si -2.604 0.072 1.788", "O -1.083 0.285 1.130", "Cl 3.664 -1.013 -1.651", "O 2.280 -2.259 0.806", "O -0.055 -1.900 -0.098", "O 0.670 -1.079 -2.378", "H 0.277 3.951 -1.162", "H -2.031 3.263 -0.896", "H -0.504 1.899 -2.184", "H 1.322 1.010 0.829", "H -0.124 2.432 2.157", "H -2.923 -1.365 1.652", "H -2.579 0.478 3.212", "H -3.580 0.900 1.043", "H -0.460 -1.137 0.394", "H 2.819 -1.897 0.051", "H 2.529 -3.194 0.878", "H 0.168 -1.553 -1.058", "H 0.874 -2.093 0.335", "H 1.651 -0.990 -2.230", "H 0.353 -0.179 -2.561"]}, "run_times": ["search by a learned potential (OrbMol-v2) plus a model of solvation, 4 runs (11 to 23 atoms): 46 to 2,761 s each on 16 vCPUs (AMD EPYC, Intel Xeon).", "convergence of saddles, with the descents to their ends, by B3LYP-D4 in C-PCM water, in PySCF (23 atoms): 668 s on 8 vCPUs (AMD EPYC).", "relaxation of the lowest candidates by B3LYP-D4 in C-PCM water, in PySCF, 2 runs (23 atoms): 313 to 413 s each on 8 vCPUs (AMD EPYC).", "vibrations by B3LYP-D4 in C-PCM water, in PySCF, 3 runs (23 atoms): 570 to 639 s each on 16 vCPUs (AMD EPYC).", "relaxation of the lowest candidates by B3LYP-D4 in C-PCM water, in PySCF, 5 runs (2 to 12 atoms): 16 to 123 s each on 4 vCPUs (AMD EPYC).", "vibrations by B3LYP-D4 in C-PCM water, in PySCF, 5 runs (2 to 12 atoms): 7 to 210 s each on 4 vCPUs (AMD EPYC).", "search by a learned potential (OrbMol-v2) plus a model of solvation, 2 runs (2 to 3 atoms): 9 to 51 s each on 4 vCPUs (AMD EPYC).", "def2-TZVPD single points in PySCF, in four functionals in SMD water, and in ωB97M-V also in C-PCM and a vacuum, 8 runs (2 to 23 atoms): 9 to 721 s each on 4 vCPUs (AMD EPYC)."]}